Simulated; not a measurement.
{"formula": "AgScTe2", "space_group": "P-42_1m", "property": "lattice thermal conductivity", "of": {"temperature_K": 600}, "method": {"name": "the phonons' Boltzmann equation with three-phonon, four-phonon and isotope scattering, and wave-like tunnelling between branches, on forces from r²SCAN+rVV10", "program": "The DFT code, phono3py 4.13 and FourPhonon 1.3, with our own scripts for the force constants", "known_error": "In our tests near 300 K, some in PBEsol, crystals that were too anharmonic for this method or had imaginary modes came out at 0.3 to 4 times the measured value."}, "notes": ["The crystal is taken as perfectly ordered, and any mixing of its elements on one kind of site, as in a solid solution, would usually lower the conductivity, and greatly if their masses differ widely.", "Wavevectors q are in the reciprocal axes of the conventional cell.", "The values leave out spin–orbit coupling.", "The remaining notes are on the crystal's structure and ground state.", "r²SCAN+rVV10 puts Cu's and Ag's filled d levels too high, so such a compound's gap is typically 0.6 to 1.1 eV too narrow, and can close."], "caution": "Some of these results are doubtful; see the notes after them.", "structure": {"cell": {"a": 6.884, "c": 4.455}, "sites": [["Ag", "2a", 0, 0, 0], ["Sc", "2c", 0, 0.5, 0.1934], ["Te", "4e", 0.2005, 0.7005, 0.7058]], "relaxed_in": "r²SCAN+rVV10", "starting_structure": "a calculated one, made by putting other elements into a structure from the Materials Project or the Crystallography Open Database and relaxing it with the learned potential PET-OMat"}, "values": {"conductivity_W_per_m_K": null}, "ground_state": {"method": "r²SCAN+rVV10", "program": "dft", "energy_above_hull_meV_per_atom": 18, "magnetic_order": "none"}, "notes_on_the_results": {"notes": ["The conductivity isn't settled, since in displacements as large as thermal motion's at 600 K the cubic forces are 32.9% of the harmonic ones, and we trust force constants of the lattice at rest only up to 30%. The fitted force constants give no imaginary phonon.", "Its phonons' widths are on average 9.0% of their frequencies, where we trust this perturbation theory only up to 8%. The solution itself came to 0.66 W/(m K), as a mean over directions. That and the figures below may be far off, and count as no values. In our tests, crystals that were too anharmonic mostly came out at 0.4 to 0.9 times their measured conductivities, but CuI at 4 times. The force constants were fitted to the forces in 140 randomly displaced supercells, with Born charges found by perturbation theory with r²SCAN.", "By direction, the solution came to 0.69 W/(m K) in the plane of a and b, and 0.62 along c.", "The heat capacity is 1.56 MJ/(m³ K). In displacements as large as classical thermal motion's, the cubic forces are 33% of the harmonic ones. The strongest bonds set that figure, which says little of a loosely held atom. Over all the modes, most of which carry little heat, the phonons' widths are on average 9.0% of their frequencies. Four-phonon collisions make 24% of the scattering of those that carry the heat.", "Half of the heat is carried by phonons below 27 cm⁻¹, and nine tenths below 115, in a spectrum that reaches 235 and whose widest gap runs from 145 to 157. Half is carried by free paths of over 9.2 nm, in modes that hold 0.70% of the heat capacity. Half is carried by phonons that are faster than 1.6 km/s, and half by those that live longer than 4.5 ps. These medians follow whichever modes still carry the heat, so more scattering can raise them.", "By frequency, in steps of 20 cm⁻¹ from zero, the shares of the heat are 34, 29, 12, 9, 3, 3, 2, 0, 2 and 2%, with 3% above 200. By branch, counted from the lowest at each wavevector, the first 6 carry 24, 20, 22, 4, 3 and 4%, and the other 18 together 22%.", "These are the 8 modes with the largest shares of the heat on this mesh of 1,215 wavevectors, each with its number of equivalent wavevectors, its frequency, speed and lifetime, and their joint share: branch 3 at q = (1/9, 0, 0), ×4, 18 cm⁻¹, 3.2 km/s, 21 ps, 5.5%; branch 3 at q = (0, 0, 1/15), ×2, 17 cm⁻¹, 3.3 km/s, 40 ps, 5.2%; branch 3 at q = (1/9, 0, 1/15), ×8, 27 cm⁻¹, 3.2 km/s, 8.8 ps, 3.9%; branch 1 at q = (1/9, 0, 1/15), ×8, 10 cm⁻¹, 1.4 km/s, 36 ps, 3.2%; branch 1 at q = (1/9, 0, 0), ×4, 12 cm⁻¹, 2.0 km/s, 27 ps, 2.9%; branch 2 at q = (1/9, 0, 0), ×4, 13 cm⁻¹, 2.3 km/s, 19 ps, 2.5%; branch 1 at q = (0, 0, 1/15), ×2, 11 cm⁻¹, 2.1 km/s, 39 ps, 2.0%; branch 2 at q = (0, 0, 1/15), ×2, 11 cm⁻¹, 2.1 km/s, 39 ps, 2.0%. The modes nearest Γ also stand for the longer waves that the mesh misses, so their shares, and those of the lowest frequencies, depend on the mesh. The four-phonon rates are sampled at random, so the lifetime and share of a mode that is scattered mostly that way can be far off.", "It would be 24% higher without four-phonon scattering, the same with one isotope of each element, and the same by relaxation times, which treat every collision as resisting the flow. Tunnelling between modes gives 29% of it, or 0.19 W/(m K), which is left out of the shares of the heat above. Our own correction for the longest sound waves, which phono3py's mesh samples poorly, gives 10% of the conductivity. In grains of 100 nm, whose walls scatter every phonon, it is 0.58 W/(m K), or 88% as much. That includes 0.19 W/(m K) of tunnelling, which was calculated again with the walls' scattering added to the modes' widths. Of the heat in those grains, tunnelling aside, half is carried below 33 cm⁻¹ and nine tenths below 133, and the lowest three branches carry 59%. With tunnelling, the conductivity within such a grain is 0.61 W/(m K) along a, 0.61 along b and 0.51 along c. Tunnelling isn't calculated again for the mean values without four-phonon scattering and with one isotope of each element, but is held at 0.19 W/(m K).", "By the fitted force constants, the lowest optical mode at Γ is 41 cm⁻¹, with 65% of its kinetic energy on Ag and 35% on Te; and the lowest mode of the waves that double the cell, at A, is 34 cm⁻¹, moving the atoms mostly perpendicular to c, with 59% of its kinetic energy on Ag and 41% on Te. Under 40 cm⁻¹ the fit can be off by tens of cm⁻¹, and can hide a weak instability. A mode can be low because its atoms are heavy, so these shares needn't show which atom is held most loosely.", "At 600 K its phonons are strongly damped. Heat then also shifts their frequencies, which is left out, and can change the value by a third or more.", "A separate calculation of its harmonic spectrum, by frozen waves, found no imaginary mode at its own wavevectors.", "The remaining notes are on the crystal's structure and ground state.", "Another structure of this formula, one built by analogy with a form of AgScSe₂, in space group P-3m1, lies 14 meV per atom below the crystal."]}, "run_times": {"this_property": ["Drawing of randomly displaced supercells: 1 s on 4 vCPUs (AMD EPYC).", "r²SCAN+rVV10 single point, 114 runs: from 5 s (32 atoms, 2×2×2 k-mesh) to 49 s (40 atoms, 6 k-points) on 16 vCPUs, summing to 31 min.", "r²SCAN+rVV10 single point, 30 runs: from 20 s (24 atoms, 2×2×2 k-mesh) to 48 s (24 atoms, 12 k-points) on 4 vCPUs (Intel Xeon), summing to 16 min.", "r²SCAN DFPT permittivity and Born charges with their ground state (8 atoms, 180 k-points, further k-points of its own for the field's response): 73 s on 16 vCPUs (Intel Xeon).", "phono3py and FourPhonon, phonon Boltzmann transport with three-phonon scattering and randomly sampled four-phonon processes, after a fit of force constants to given forces (8 atoms, 1,215 three-phonon q-points): 2.6 min on 16 vCPUs (AMD EPYC).", "Together these used 10 vCPU-hours."]}}